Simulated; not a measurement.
{"formula": "ZrTi2O6", "space_group": "P1", "property": "refractive index and optical absorption", "method": {"name": "r²SCAN by independent particles, moved to HSE06's gap, without excitons, local fields, phonons or spin–orbit coupling", "program": "dft", "known_error": "In our tests on 54 crystals with direct gaps over 1.2 eV, it missed the refractive index measured below the gap by 3% on average, while Abbe numbers were about a quarter too high, and absorption near the edge was often only half the measured."}, "notes": ["The onsets share the error of HSE06's gap. In our tests on 35 oxides of early transition metals to which it gave over 4 eV, HSE06's gap was always wider than the measured one, mostly an edge of absorption, by 1.0 eV on average.", "The remaining notes are on the crystal's structure and ground state.", "In a wide-gap oxide of Ti, V, Nb, Ta, Mo or W, the gap in r²SCAN is typically 0 to 15% below the measured edge of absorption, by our tests."], "values": {"refractive_index_at_long_wavelengths": 2.28, "electronic_permittivity": 5.21, "refractive_index_at_589_nm": 2.36, "refractive_index_at_589_nm_by_polarisation": {"along b": 2.26, "at 6° from c": 2.39, "nearly perpendicular to the bc plane": 2.42}, "birefringence_at_long_wavelengths": 0.139, "birefringence_at_589_nm": 0.16, "abbe_number": 24, "onset_of_direct_absorption_at_1_per_μm_eV": 4.47, "onset_above_band_gap_eV": 0.09, "onset_of_direct_absorption_at_10_per_μm_eV": 4.75, "direct_absorption_at_589_nm_per_μm": 0, "efficiency_of_an_ideal_solar_cell_0.5_μm_thick_by_direct_absorption_percent": 0.0}, "structure": {"cell": {"a": 4.721, "b": 5.544, "c": 15.002, "alpha": 89.94, "beta": 88.8, "gamma": 89.93}, "sites": [["Zr", "1a", 0, 0, 0], ["Zr", "1a", 0.0108, 0.9789, 0.3289], ["Zr", "1a", 0.4954, 0.1112, 0.5041], ["Zr", "1a", 0.9803, 0.595, 0.8342], ["Ti", "1a", 0.4764, 0.489, 0.664], ["Ti", "1a", 0.5022, 0.4764, 0.3324], ["Ti", "1a", 0.4988, 0.4731, 1.0024], ["Ti", "1a", 0.4814, 0.123, 0.8305], ["Ti", "1a", 0.5136, 0.1151, 0.1677], ["Ti", "1a", 0.9873, 0.6203, 0.5009], ["Ti", "1a", 1.0081, 0.6047, 0.1646], ["Ti", "1a", 0.9811, 0.9838, 0.6707], ["O", "1a", 0.186, 0.9127, 0.5623], ["O", "1a", 0.2023, 0.6887, 0.7183], ["O", "1a", 0.2315, 0.6754, 0.0566], ["O", "1a", 0.2268, 0.9047, 0.8852], ["O", "1a", 0.2505, 0.9011, 0.2165], ["O", "1a", 0.2469, 0.6807, 0.3939], ["O", "1a", 0.226, 0.1918, 0.7287], ["O", "1a", 0.2728, 0.4139, 0.2248], ["O", "1a", 0.2549, 0.421, 0.5584], ["O", "1a", 0.2598, 0.3918, 0.9027], ["O", "1a", 0.29, 0.1973, 0.3887], ["O", "1a", 0.309, 0.1849, 0.0624], ["O", "1a", 0.6663, 0.4175, 0.7723], ["O", "1a", 0.7154, 0.1908, 0.2729], ["O", "1a", 0.7207, 0.2028, 0.9309], ["O", "1a", 0.713, 0.1907, 0.6181], ["O", "1a", 0.7413, 0.4151, 0.4414], ["O", "1a", 0.7562, 0.4023, 0.1044], ["O", "1a", 0.7387, 0.686, 0.6071], ["O", "1a", 0.7535, 0.6922, 0.949], ["O", "1a", 0.7458, 0.9162, 0.7766], ["O", "1a", 0.7807, 0.9062, 0.117], ["O", "1a", 0.7817, 0.6683, 0.2739], ["O", "1a", 0.7845, 0.8968, 0.443]], "relaxed_in": "r²SCAN", "starting_structure": "a calculated one from the Materials Project"}, "ground_state": {"method": "r²SCAN", "program": "dft", "energy_above_hull_meV_per_atom": 32, "magnetic_order": "none"}, "notes_on_the_results": {"notes": ["Every transition is moved up by 1.22 eV, which makes the least direct gap 4.39 eV, as in HSE06. That is also its band gap, to within 0.02 eV.", "The transition across r²SCAN's least direct gap, at Γ, is weak: its Kane energy 2|p|²/m is 0.06 eV, as a mean over polarisations. The first transition at that point whose mean Kane energy is 1 eV or more lies 1.13 eV higher.", "Some polarisation reaches 1 per μm at 4.43 eV, and at 4.60 eV all of them do, a spread of 0.17 eV. The first polarisation lies nearly perpendicular to the bc plane and the last at 10° from b, 83° apart.", "Up to 11 eV, the mean ε₂, smoothed, has peaks of 8.6 at 6.0 eV and 6.3 at 8.8 eV."]}, "run_times": {"this_property": ["HSE06 single point with band energies (36 atoms, 12 k-points, bands at 6 k-points): 59 s on 16 vCPUs (Intel Xeon).", "r²SCAN single point with independent-particle optics, 2 runs (36 atoms, 50 k-points): 53 s (1 k-point for the optics, 112 empty bands) and 17 min (152 empty bands) on 16 vCPUs (AMD EPYC).", "Together these used 5.0 vCPU-hours."]}}